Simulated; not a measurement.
{"formula": "Cs2MnSn3O8", "space_group": "R3m", "property": "magnetic ordering temperature, exchange couplings and magnons", "method": {"name": "r²SCAN+U (U = 1.7 eV on Mn) fit to collinear orders' energies, with a classical Monte Carlo", "program": "The DFT code and UppASD 6.0.2", "known_error": "On oxides and fluorides with a U it was mostly too low, and came within a quarter of the measured ordering temperature for 7 of 9 in our first test but only 1 of 11 in a second, where it gave 0.1 to 2 times the measured one, and it was far too high for a ferromagnetic iodide."}, "notes": ["These values belong to the calculated collinear order, which may well not be the real one, and another order would have others.", "The couplings are from the energies of collinear orders, with the relaxed crystal held. 6 runs were made, in cells of up to 28 atoms. The k-meshes have 18 to 25 points.", "The model leaves out anisotropy, which can hold a collinear order against a small gain.", "The Curie–Weiss temperature is much rougher than an ordering temperature, and can have the wrong sign where couplings compete.", "A coupling's neighbours are the number of such pairs that an atom of its first site has, on average.", "With the same couplings, quantum spins S would have mean-field and Curie–Weiss temperatures (S + 1)/S times as large as these classical ones.", "With a U the couplings and magnons may still be too strong. Classical spins order too low, which can hide that in the temperature.", "The values leave out spin–orbit coupling.", "The remaining notes are on the crystal's structure and ground state.", "In our tests on oxides of divalent Mn or Ni, the gap in r²SCAN with a U was mostly too narrow, by up to 1.8 eV.", "r²SCAN+U can choose the wrong magnetic order, or give one to a crystal that really has none."], "caution": "Some of these results are doubtful; see the notes after them.", "values": {"neel_temperature_K": null, "mean_field_temperature_K": null, "curie_weiss_temperature_K": -10, "model_keeps_the_order": false, "magnon_bandwidth_meV": null, "mean_spins_with_what_they_induce_μB": {"Mn": 5.0}, "chief_couplings": [{"pair": "Mn–Mn", "distance_Å": 6.39, "neighbours": 6, "spins": "67% opposed", "J_meV": -0.44}]}, "structure": {"cell": {"a": 6.395, "c": 21.647}, "sites": [["Cs", "3a", 0, 0, 0], ["Cs", "3a", 0, 0, 0.353], ["Mn", "3a", 0, 0, 0.5148], ["Sn", "9b", 0.1662, 0.8338, 0.8348], ["O", "3a", 0, 0, 0.2184], ["O", "3a", 0, 0, 0.7841], ["O", "9b", 0.1597, 0.8403, 0.1217], ["O", "9b", 0.1783, 0.8217, 0.5512]], "relaxed_in": "r²SCAN+U (U = 1.7 eV on Mn)", "starting_structure": "a guess, made by putting other elements into another crystal's structure, and relaxing or resizing it with learned potentials"}, "ground_state": {"method": "r²SCAN+U", "program": "dft", "energy_above_hull_meV_per_atom": 0, "magnetic_order": "antiferromagnetic"}, "notes_on_the_results": {"notes": ["They are fitted to E = −Σ J e·e over pairs of unit vectors, so a positive J favours parallel spins. There are 2 couplings, out to 8.1 Å, which take in those of longer bonds. Of the couplings, 1 is too small to tell from none, and taken as none. The fit misses the energies by 0.03 meV per spin, where those energies span 1.8 meV per spin. So large a misfit could hide weak couplings that matter, so the results are rough.", "All of one atom's couplings add up to: Mn +0.88 meV. In such a sum each counts as positive where it favours this order. In the model, parallel spins lie 1.8 meV per spin above this order, with the structure held.", "Cooled in UppASD, the model ends in a spiral or canted state, 0.22 meV per spin below this order. That gain is 33.3% of the cooled state's energy. In that state the Mn–Mn pairs at 6.39 Å that are parallel in this order have a mean cosine of −0.50, and the Mn–Mn pairs at 6.39 Å that are opposed in this order have a mean cosine of −0.50.", "In a classical Monte Carlo (UppASD) the cooled state orders at 1.6 K, against 5.1 K in mean field. Since that state isn't the collinear order that was calculated, neither of its temperatures is given as a value. In one direction its order has next to no stiffness, since its layers or chains are hardly coupled or since couplings cancel, and a lone layer or chain of such spins never quite orders. So the Monte Carlo's figure is only an estimate: the temperature at which the order spreads across the finite sample that was simulated, or across one of its layers. Whether and where the real crystal orders would depend on its anisotropy and on quantum fluctuations, which are left out."]}, "run_times": {"this_property": ["r²SCAN+U single point, 4 runs (28 atoms, spin-polarised): from 13 s (18 k-points) to 24 s (24 k-points) on 16 vCPUs (Intel Xeon), summing to 70 s.", "r²SCAN+U single point, 2 runs (28 atoms, 25 k-points, spin-polarised): 45 to 58 s each on 4 vCPUs (Intel Xeon).", "UppASD, classical Heisenberg Monte Carlo temperature scan with the model's ground state (2 spins and 6 couplings per cell, supercells of some thousands of spins): 61 s on 16 vCPUs (AMD EPYC).", "Together these used 42 vCPU-minutes."]}}